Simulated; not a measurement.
{"material": "amorphous Zn₀.₆Sc₀.₄O₁.₂ on GaN", "family": "amorphous insulators on GaN and silicon carbide", "design": {"channel": "GaN", "host": "Zn", "guest": "Sc", "share": 0.4, "nitrogen": 0}, "what": "one cell of amorphous Zn₀.₆Sc₀.₄O₁.₂", "formula": "Sc22Zn33O66", "method": "Quenched from the melt with the learned potential PET-MAD, which also gave the vibrations, and relaxed with its cell in r²SCAN (our DFT code). The gap with vibrations is from one snapshot, so its difference from the gap at rest is noisy. A gap is at Γ. It passes over one filled level for every 20 anions, and up to as many empty ones that are spread over fewer than ten atoms. The optical permittivity is from r²SCAN in VASP.", "check_against_measurements": {"summary": "Barriers for holes were compared with 18 photoemission values from three groups, mostly of simple oxides on GaN. A change of insulator within one group's values was 0.63 eV off, against 1.03 eV for predicting no change, but among the metal oxides alone it was hardly better than predicting no change. Barriers for electrons failed the same check (1.6 eV off, no better than no change), and oxynitrides, the interface's own dipole and the other properties are unchecked.", "properties": {"barrier for holes": {"bar": "missed, with an error in a change of 0.63 eV, where 0.5 was allowed and predicting no change gives 1.03", "least_change_taken_as_resolved": "0.65 eV"}}, "failed": {"barrier for electrons": "an error in a change of 1.63 eV, against a bar of 0.50 and 1.60 for predicting no change"}}, "known_limit": "Against 12 measured cases on GaN and SiC, ten of this method's conduction edges were within about 0.8 eV, as often high as low. MgO's was about 3 eV too low, and that of an oxide of Al and Ti 1.5 eV too high. So a change in the barrier for electrons between insulators was no better than predicting none.", "caveats": ["By our own rule, a cell is partly crystallised if its cations' strongest Bragg peak is over half a perfect crystal's. Glassy ones have 0.15 to 0.4 of it, and some lie between.", "The hybrid's gaps of these glasses can miss those of real films by about 2 eV either way. Silica's is 9.9 eV against a measured 8.9 (Afanas'ev and Stesmans, 2000), and MgO's barriers on GaN are 2.3 eV for holes and 0.1 for electrons, against a measured 1.2 and 2.8 (Supardan and colleagues, 2019)."], "quench_ps": 15.0, "partly_crystallised": false, "density_g_cm3": 4.661, "optical_permittivity_zz": 4.059, "gap_ev": {"r2scan": 2.794, "hse06": 3.981, "dielectric_dependent_pbe0": 4.678, "dielectric_dependent_pbe0_with_vibrations": 4.551}, "cations": {"Sc": {"anions_around": 5.636, "median_bond_angstrom": 2.104}, "Zn": {"anions_around": 4.0, "median_bond_angstrom": 1.98}}, "largest_force_left_ev_angstrom": 0.023, "structure_from_learned_potential": {"lattice_angstrom": [[11.437, 0.0, 0.0], [0.0, 11.437, 0.0], [0.0, 0.0, 11.437]], "sites_fractional": [["Zn", 0.4977, 0.4754, 0.0945], ["Sc", 0.3043, 0.7486, 0.7904], ["Zn", 0.5917, 0.6149, 0.6278], ["Sc", 0.3883, 0.7855, 0.1116], ["Zn", 0.6256, 0.0867, 0.5854], ["O", 0.3378, 0.3159, 0.874], ["O", 0.0563, 0.0752, 0.0689], ["O", 0.5784, 0.8748, 0.0404], ["Zn", 0.8657, 0.8186, 0.2887], ["Zn", 0.8379, 0.1868, 0.4991], ["O", 0.7966, 0.469, 0.8331], ["Zn", 0.1034, 0.2406, 0.0605], ["O", 0.4288, 0.2727, 0.1861], ["O", 0.9383, 0.8739, 0.6928], ["Zn", 0.7634, 0.3884, 0.2192], ["Sc", 0.2117, 0.8425, 0.5483], ["O", 0.6249, 0.4995, 0.2192], ["Sc", 0.6295, 0.3476, 0.5661], ["O", 0.5487, 0.7521, 0.511], ["Zn", 0.0206, 0.82, 0.8303], ["O", 0.3866, 0.5681, 0.376], ["O", 0.7978, 0.0374, 0.1196], ["O", 0.5714, 0.8853, 0.7859], ["Zn", 0.7683, 0.1607, 0.7836], ["O", 0.0502, 0.3846, 0.7545], ["O", 0.715, 0.943, 0.5859], ["Zn", 0.547, 0.5075, 0.366], ["O", 0.9932, 0.5661, 0.5509], ["Zn", 0.9795, 0.7874, 0.0956], ["O", 0.7591, 0.7038, 0.6466], ["O", 0.9396, 0.8857, 0.967], ["Zn", 0.5162, 0.9869, 0.9117], ["Zn", 0.4996, 0.8614, 0.6317], ["O", 0.8918, 0.1132, 0.3608], ["O", 0.0837, 0.3947, 0.0049], ["O", 0.7247, 0.9022, 0.3352], ["O", 0.6324, 0.2177, 0.7046], ["O", 0.5653, 0.1328, 0.9716], ["Sc", 0.2146, 0.9969, 0.987], ["Zn", 0.4306, 0.7323, 0.3841], ["O", 0.0796, 0.2736, 0.5099], ["Zn", 0.7005, 0.4725, 0.9726], ["Zn", 0.95, 0.3132, 0.6445], ["Sc", 0.1956, 0.1335, 0.4883], ["Zn", 0.3407, 0.42, 0.4673], ["Zn", 0.3835, 0.5045, 0.7311], ["Sc", 0.2613, 0.5428, 0.2473], ["Sc", 0.7362, 0.0808, 0.2899], ["Zn", 0.7078, 0.175, 0.0498], ["O", 0.7422, 0.758, 0.8825], ["O", 0.289, 0.9268, 0.1267], ["Zn", 0.3593, 0.0442, 0.6994], ["O", 0.2645, 0.1803, 0.6542], ["Sc", 0.9272, 0.3825, 0.9095], ["O", 0.6574, 0.5237, 0.4966], ["O", 0.5194, 0.7472, 0.2346], ["Zn", 0.0307, 0.6454, 0.3921], ["Sc", 0.2666, 0.2144, 0.2453], ["O", 0.2386, 0.3726, 0.3363], ["O", 0.0404, 0.6425, 0.0629], ["O", 0.6682, 0.1886, 0.453], ["O", 0.4731, 0.0256, 0.5736], ["Sc", 0.8322, 0.5158, 0.4765], ["Sc", 0.7542, 0.8783, 0.7444], ["O", 0.5947, 0.6017, 0.0087], ["Sc", 0.7601, 0.8842, 0.0154], ["Sc", 0.1123, 0.5573, 0.6931], ["O", 0.3531, 0.1633, 0.3922], ["O", 0.8455, 0.4352, 0.0716], ["O", 0.1171, 0.7793, 0.4171], ["O", 0.8575, 0.7021, 0.4168], ["Zn", 0.5499, 0.3236, 0.815], ["O", 0.5468, 0.0464, 0.29], ["Zn", 0.4274, 0.0086, 0.4096], ["O", 0.3313, 0.4939, 0.0967], ["Zn", 0.1818, 0.3241, 0.651], ["Sc", 0.5584, 0.7304, 0.8916], ["O", 0.4709, 0.6589, 0.7445], ["Zn", 0.1402, 0.6575, 0.9414], ["Zn", 0.5894, 0.9003, 0.2171], ["O", 0.8802, 0.424, 0.3393], ["O", 0.3933, 0.7538, 0.945], ["Sc", 0.7147, 0.8038, 0.485], ["O", 0.1335, 0.9962, 0.5683], ["Sc", 0.5247, 0.2251, 0.3221], ["Sc", 0.939, 0.0631, 0.9426], ["O", 0.0736, 0.2491, 0.2304], ["Sc", 0.0548, 0.3654, 0.3541], ["O", 0.2634, 0.4647, 0.6128], ["Sc", 0.4278, 0.2294, 0.0142], ["O", 0.1759, 0.8275, 0.8979], ["O", 0.8118, 0.3601, 0.5643], ["O", 0.2392, 0.5665, 0.8385], ["O", 0.8505, 0.2248, 0.9279], ["Zn", 0.9392, 0.7231, 0.6117], ["O", 0.3309, 0.8704, 0.4077], ["O", 0.9925, 0.6488, 0.7937], ["Zn", 0.2492, 0.4374, 0.9585], ["O", 0.0807, 0.5305, 0.2792], ["O", 0.2632, 0.7153, 0.2126], ["O", 0.1664, 0.055, 0.3209], ["O", 0.0122, 0.8866, 0.2299], ["Zn", 0.233, 0.1871, 0.8289], ["O", 0.7799, 0.0073, 0.862], ["O", 0.4982, 0.3558, 0.4419], ["O", 0.1815, 0.7114, 0.6583], ["Sc", 0.0121, 0.0705, 0.2427], ["O", 0.6842, 0.2382, 0.2132], ["O", 0.5638, 0.3624, 0.9774], ["Sc", 0.1919, 0.8667, 0.2806], ["O", 0.2616, 0.1718, 0.0644], ["Zn", 0.0168, 0.0323, 0.6822], ["O", 0.3344, 0.8763, 0.6786], ["Zn", 0.8225, 0.63, 0.8058], ["O", 0.0889, 0.0854, 0.8404], ["Zn", 0.6596, 0.6606, 0.1595], ["Zn", 0.9909, 0.5015, 0.1316], ["O", 0.8938, 0.1496, 0.6596], ["O", 0.7966, 0.7598, 0.1405], ["O", 0.5323, 0.4353, 0.6891], ["O", 0.3492, 0.0507, 0.8754]]}, "structure_after_r2scan": {"lattice_angstrom": [[11.305, 0.022, 0.206], [0.022, 11.562, -0.199], [0.206, -0.199, 11.461]], "sites_fractional": [["Zn", 0.5039, 0.4773, 0.0939], ["Sc", 0.303, 0.7465, 0.7934], ["Zn", 0.5963, 0.6291, 0.6217], ["Sc", 0.3852, 0.7811, 0.1125], ["Zn", 0.6222, 0.0868, 0.5892], ["O", 0.3433, 0.3054, 0.881], ["O", 0.0558, 0.0766, 0.0712], ["O", 0.5749, 0.8724, 0.0377], ["Zn", 0.865, 0.8189, 0.2815], ["Zn", 0.8328, 0.1824, 0.5033], ["O", 0.8086, 0.471, 0.8301], ["Zn", 0.1082, 0.2409, 0.0651], ["O", 0.4293, 0.2729, 0.1948], ["O", 0.9446, 0.872, 0.6866], ["Zn", 0.7658, 0.3916, 0.2185], ["Sc", 0.2138, 0.8416, 0.5549], ["O", 0.6272, 0.5044, 0.2172], ["Sc", 0.6268, 0.347, 0.5706], ["O", 0.5479, 0.7553, 0.5051], ["Zn", 0.0215, 0.8205, 0.8223], ["O", 0.3886, 0.5679, 0.3755], ["O", 0.7968, 0.0399, 0.1128], ["O", 0.5719, 0.8814, 0.7856], ["Zn", 0.7639, 0.1584, 0.7879], ["O", 0.048, 0.3877, 0.7522], ["O", 0.7166, 0.9445, 0.5856], ["Zn", 0.5513, 0.507, 0.3683], ["O", 0.9958, 0.5719, 0.5447], ["Zn", 0.9842, 0.7913, 0.0866], ["O", 0.7629, 0.7052, 0.6377], ["O", 0.9406, 0.8878, 0.965], ["Zn", 0.5128, 0.9847, 0.9126], ["Zn", 0.5006, 0.8638, 0.6332], ["O", 0.8881, 0.1122, 0.3601], ["O", 0.0881, 0.3893, 0.0032], ["O", 0.7231, 0.9051, 0.3311], ["O", 0.6302, 0.2156, 0.7089], ["O", 0.5623, 0.1262, 0.9804], ["Sc", 0.2108, 0.9906, 0.9906], ["Zn", 0.4284, 0.7315, 0.3801], ["O", 0.0825, 0.2757, 0.5112], ["Zn", 0.7027, 0.4701, 0.964], ["Zn", 0.9492, 0.3133, 0.6423], ["Sc", 0.195, 0.1331, 0.4949], ["Zn", 0.3398, 0.4231, 0.4637], ["Zn", 0.3826, 0.5115, 0.723], ["Sc", 0.2656, 0.5394, 0.2467], ["Sc", 0.7347, 0.0816, 0.2855], ["Zn", 0.7038, 0.1821, 0.0506], ["O", 0.7446, 0.7585, 0.8754], ["O", 0.2778, 0.918, 0.1297], ["Zn", 0.3517, 0.0404, 0.7012], ["O", 0.2628, 0.1805, 0.6613], ["Sc", 0.931, 0.3792, 0.9083], ["O", 0.6552, 0.5216, 0.5012], ["O", 0.5186, 0.749, 0.2305], ["Zn", 0.033, 0.6448, 0.3757], ["Sc", 0.2669, 0.2123, 0.252], ["O", 0.239, 0.3753, 0.336], ["O", 0.055, 0.647, 0.0781], ["O", 0.6636, 0.1865, 0.4563], ["O", 0.4702, 0.022, 0.5741], ["Sc", 0.8319, 0.5184, 0.4837], ["Sc", 0.7571, 0.8758, 0.7393], ["O", 0.5971, 0.6014, 0.0042], ["Sc", 0.7592, 0.8823, 0.0106], ["Sc", 0.107, 0.5592, 0.6853], ["O", 0.3527, 0.1643, 0.3987], ["O", 0.8475, 0.439, 0.0698], ["O", 0.0965, 0.7841, 0.4344], ["O", 0.8594, 0.7071, 0.4102], ["Zn", 0.5274, 0.3176, 0.817], ["O", 0.5458, 0.0467, 0.2887], ["Zn", 0.4263, 0.0087, 0.4114], ["O", 0.3359, 0.4917, 0.0931], ["Zn", 0.1866, 0.3251, 0.658], ["Sc", 0.5602, 0.728, 0.8897], ["O", 0.4745, 0.6599, 0.7404], ["Zn", 0.1248, 0.6502, 0.9323], ["Zn", 0.5882, 0.8995, 0.2144], ["O", 0.8797, 0.4297, 0.3394], ["O", 0.3915, 0.7496, 0.9453], ["Sc", 0.7133, 0.8095, 0.4778], ["O", 0.139, 0.9966, 0.5754], ["Sc", 0.5244, 0.2256, 0.3271], ["Sc", 0.9324, 0.0653, 0.9519], ["O", 0.076, 0.2465, 0.2362], ["Sc", 0.0545, 0.3676, 0.3584], ["O", 0.2613, 0.4648, 0.6108], ["Sc", 0.4296, 0.2304, 0.0239], ["O", 0.1722, 0.8262, 0.8994], ["O", 0.8124, 0.3615, 0.563], ["O", 0.2417, 0.5632, 0.8348], ["O", 0.8443, 0.2258, 0.9307], ["Zn", 0.956, 0.7487, 0.5671], ["O", 0.3269, 0.8707, 0.4105], ["O", 0.9997, 0.647, 0.8077], ["Zn", 0.2542, 0.4401, 0.9533], ["O", 0.0838, 0.5241, 0.2736], ["O", 0.2659, 0.7133, 0.2275], ["O", 0.1665, 0.0538, 0.327], ["O", 0.0143, 0.8869, 0.2294], ["Zn", 0.2314, 0.1826, 0.8366], ["O", 0.7829, 0.0051, 0.8589], ["O", 0.4999, 0.3591, 0.4436], ["O", 0.1849, 0.7082, 0.6583], ["Sc", 0.0164, 0.0705, 0.2457], ["O", 0.686, 0.2412, 0.2167], ["O", 0.5685, 0.3574, 0.9788], ["Sc", 0.1879, 0.8667, 0.2873], ["O", 0.2648, 0.1668, 0.0732], ["Zn", 0.0143, 0.0355, 0.6876], ["O", 0.3334, 0.8727, 0.6829], ["Zn", 0.8287, 0.6299, 0.7925], ["O", 0.0835, 0.0879, 0.8439], ["Zn", 0.6622, 0.6599, 0.1546], ["Zn", 0.9925, 0.5049, 0.1285], ["O", 0.8928, 0.1519, 0.6589], ["O", 0.7961, 0.7627, 0.1341], ["O", 0.5241, 0.4259, 0.6954], ["O", 0.3441, 0.0426, 0.8759]]}, "run_times": ["r²SCAN and HSE06 on the channel's crystal in our DFT code (4 atoms): 11 s on 16 vCPUs (Intel Xeon).", "melt, quench and vibrations of the glass with PET-MAD, 6 runs (121 atoms): 1,532 to 2,779 s each on 4 vCPUs (AMD EPYC, Intel Xeon).", "r²SCAN relaxation of the glass in our DFT code, 6 runs (121 atoms): 198 to 556 s each on 16 vCPUs (AMD EPYC, Intel Xeon).", "levels of the glass in our DFT code, once with HSE06 and twice with dielectric-dependent PBE0, 6 runs (121 atoms): 420 to 1,261 s each on 16 vCPUs (AMD EPYC, Intel Xeon).", "melt and quench of the insulator on the channel with PET-MAD, 10 runs (309 atoms): 1,055 to 1,613 s each on 16 vCPUs (AMD EPYC, Intel Xeon).", "r²SCAN relaxation of the stack in our DFT code, 10 runs (399 atoms): 296 to 3,161 s each on 16 vCPUs (AMD EPYC, Intel Xeon)."]}